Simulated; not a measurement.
{"series": "Capture at the levels of v_Ga–v_N in wurtzite GaN", "what_changes": "the charge", "about": "These values are gathered from the members' own records, and the series may have further members that aren't given here. A pair of members is compared in the methods that have both. The methods disagree on it if two put it in opposite orders, each by more than any stated margin, and it's otherwise too close to tell if one is within that margin. Signs are counted likewise. A percentage is null where the mean size is within the margin. Agreement between methods doesn't show that they're right.", "quantities": [{"quantity": "the level above the valence band, in eV", "methods_and_checks": ["DFT, in supercells of 120 to 224 sites, with the screened hybrid HSE06, r²SCAN with 1/ε∞ of exact exchange (DD-r²SCAN), the middle-range hybrid HISS and plain r²SCAN. Each has its own band edges and its own curves, along the line between the two charges' minima. A small v is a vacancy. HSE06's levels passed their lab check, missing 55 measured ones, mostly in Si, Ge and GaN, by 0.13 eV on average (10% of the gap), while HISS's and r²SCAN's failed it. HSE06's differences within a host missed by 0.14 eV, nearly their own mean size, its only three in oxides were about 0.4 eV too shallow, and no gate oxide or silicon nitride was checked."], "members": [{"member": "(+3/+2)", "note": "Its own record has further notes. It's outside the gap in r²SCAN.", "HSE06": 0.12, "DD-r²SCAN": 0.43, "HISS": 0.63, "r²SCAN": -0.48}, {"member": "(+2/+1)", "note": "Its own record has further notes.", "HSE06": 0.8, "DD-r²SCAN": 1.09, "HISS": 1.23, "r²SCAN": 0.35}, {"member": "(+1/0)", "note": "Its own record has further notes.", "HSE06": 1.23, "DD-r²SCAN": 1.53, "HISS": 1.67, "r²SCAN": 0.75}, {"member": "(0/-1)", "note": "Its own record has further notes.", "HSE06": 1.54, "DD-r²SCAN": 1.71, "HISS": 2.04, "r²SCAN": 0.82}, {"member": "(-1/-2)", "note": "Its own record has further notes.", "HSE06": 1.81, "DD-r²SCAN": 2.11, "HISS": 2.26, "r²SCAN": 1.34}], "agreement": {"margin": 0.03, "all methods": {"on_each_member's_sign": {"agree": 4}, "on_each_pair's_order": {"agree": 10, "disagree": 0}}, "DD-r²SCAN against HSE06": {"on_each_member's_sign": {"agree": 5, "disagree": 0}, "on_each_pair's_order": {"agree": 10, "disagree": 0}, "mean_difference": 0.274, "mean_absolute_difference_as_percent_of_the_mean_size": 24.9, "mean_absolute_difference_in_changes_between_members_as_percent_of_their_mean_size": 7.0}, "HISS against HSE06": {"on_each_member's_sign": {"agree": 5, "disagree": 0}, "on_each_pair's_order": {"agree": 10, "disagree": 0}, "mean_difference": 0.466, "mean_absolute_difference_as_percent_of_the_mean_size": 42.4, "mean_absolute_difference_in_changes_between_members_as_percent_of_their_mean_size": 5.3}, "r²SCAN against HSE06": {"on_each_member's_sign": {"agree": 4}, "on_each_pair's_order": {"agree": 10, "disagree": 0}, "mean_difference": -0.544, "mean_absolute_difference_as_percent_of_the_mean_size": 49.5, "mean_absolute_difference_in_changes_between_members_as_percent_of_their_mean_size": 16.3}}}, {"quantity": "the mean of the two charges' relaxation energies, in eV", "methods_and_checks": ["DFT, in supercells of 120 to 224 sites, with the screened hybrid HSE06, r²SCAN with 1/ε∞ of exact exchange (DD-r²SCAN), the middle-range hybrid HISS and plain r²SCAN. Each has its own band edges and its own curves, along the line between the two charges' minima. A small v is a vacancy. These missed their lab check: 20 in HSE06, mostly in GaN, were too large by 0.17 eV on average (53% of their mean), as an offset and not a factor, though changes within a host were good to 28%."], "members": [{"member": "(+3/+2)", "note": "Its own record has further notes. In HSE06, DD-r²SCAN and HISS v_Ga–v_N(+2) changes its electronic state on the way to the conduction band, probably as its remaining hole hops to the carrier's atom.", "DD-r²SCAN": 0.58, "HISS": 0.72, "r²SCAN": 0.34}, {"member": "(+2/+1)", "note": "Its own record has further notes.", "DD-r²SCAN": 0.6, "HISS": 0.72}, {"member": "(+1/0)", "note": "Its own record has further notes.", "HSE06": 0.6, "DD-r²SCAN": 0.64, "HISS": 0.73, "r²SCAN": 0.42}, {"member": "(0/-1)", "note": "Its own record has further notes.", "HSE06": 1.56, "DD-r²SCAN": 1.62, "HISS": 1.99, "r²SCAN": 1.12}, {"member": "(-1/-2)", "note": "Its own record has further notes.", "HSE06": 0.59, "DD-r²SCAN": 0.64, "HISS": 0.72, "r²SCAN": 0.42}]}, {"quantity": "the classical barrier to capturing an electron, in eV, where the level is in the gap and the curves give one under 2.5", "methods_and_checks": ["DFT, in supercells of 120 to 224 sites, with the screened hybrid HSE06, r²SCAN with 1/ε∞ of exact exchange (DD-r²SCAN), the middle-range hybrid HISS and plain r²SCAN. Each has its own band edges and its own curves, along the line between the two charges' minima. A small v is a vacancy. These missed their lab check: half of 16 in HSE06 were 0.12 to 2.3 eV where the measured activation energy is under 0.09, so a high one doesn't show that the real capture is slow."], "members": [{"member": "(+3/+2)", "note": "Its own record has further notes. HSE06's is over 2.5. In HSE06 v_Ga–v_N(+2) changes its electronic state on the way to the conduction band, probably as its remaining hole hops to the carrier's atom."}, {"member": "(+2/+1)", "note": "Its own record has further notes. HSE06's is 1.5 to over 2.5, by where the extension begins. DD-r²SCAN's, HISS's and r²SCAN's rest on an extended curve. In HSE06 the range of the electron's barrier includes an extension from a point at which two orbitals seem to mix, which tends to be too high."}, {"member": "(+1/0)", "note": "Its own record has further notes."}, {"member": "(0/-1)", "note": "Its own record has further notes. r²SCAN's rests on an extended curve.", "r²SCAN": 0.05}, {"member": "(-1/-2)", "note": "Its own record has further notes."}]}, {"quantity": "the classical barrier to capturing a hole, in eV, where the level is in the gap and the curves give one under 2.5", "methods_and_checks": ["DFT, in supercells of 120 to 224 sites, with the screened hybrid HSE06, r²SCAN with 1/ε∞ of exact exchange (DD-r²SCAN), the middle-range hybrid HISS and plain r²SCAN. Each has its own band edges and its own curves, along the line between the two charges' minima. A small v is a vacancy. These missed their lab check: half of 16 in HSE06 were 0.12 to 2.3 eV where the measured activation energy is under 0.09, so a high one doesn't show that the real capture is slow."], "members": [{"member": "(+3/+2)", "note": "Its own record has further notes.", "HSE06": 0.09, "DD-r²SCAN": 0.02, "HISS": 0.0}, {"member": "(+2/+1)", "note": "Its own record has further notes. HISS's rests on an extended curve. In HSE06 and DD-r²SCAN the carrier moves to other atoms on the way to the valence band, and the curves follow it.", "HSE06": 0.08, "r²SCAN": 0.0}, {"member": "(+1/0)", "note": "Its own record has further notes. HSE06's, DD-r²SCAN's, HISS's and r²SCAN's rest on an extended curve."}, {"member": "(0/-1)", "note": "Its own record has further notes.", "r²SCAN": 0.02}, {"member": "(-1/-2)", "note": "Its own record has further notes. HSE06's, DD-r²SCAN's, HISS's and r²SCAN's rest on an extended curve."}]}]}